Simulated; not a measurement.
{"formula": "LaYIr4Si4", "space_group": "P4/mmm", "property": "electric field gradients and quadrupole couplings", "method": {"name": "r²SCAN", "program": "dft", "known_error": "These runs use's own PAW data, which differ from the ground state's."}, "notes": ["The gradients are for atoms at rest. Vzz is the tensor's principal value of largest size. A coupling is the size of eQVzz/h, for the isotope's tabulated quadrupole moment Q (Stone, IAEA, INDC(NDS)-0833, 2021). A site's number counts its element's sites in the structure's order.", "Spin–orbit coupling is left out, which can move the gradients at and beside Ir. In our tests it moved some heavy elements' by next to nothing, and Bi's in Bi₂Se₃ by over half."], "caution": "Some of these results are doubtful; see the notes after them.", "values": {"sites": {"La": {"Vzz_1e21_V_per_m2": -8.38, "asymmetry": 0.0, "isotope": "139La", "quadrupole_coupling_size_MHz": 41.7, "highest_NQR_line_MHz": 8.94}, "Y": {"Vzz_1e21_V_per_m2": -3.59, "asymmetry": 0.0}, "Ir": {"Vzz_1e21_V_per_m2": -5.27, "asymmetry": 0.05, "Vzz_axis": "along c", "isotope": "191Ir", "quadrupole_coupling_size_MHz": 104, "highest_NQR_line_MHz": 52.0}, "Si1": {"Vzz_1e21_V_per_m2": 0.19, "asymmetry": 0.0}, "Si2": {"Vzz_1e21_V_per_m2": 2.06, "asymmetry": 0.0}}}, "structure": {"cell": {"a": 4.092, "c": 10.162}, "sites": [["La", "1a", 0, 0, 0], ["Y", "1d", 0.5, 0.5, 0.5], ["Ir", "4i", 0, 0.5, 0.2568], ["Si", "2g", 0, 0, 0.3806], ["Si", "2h", 0.5, 0.5, 0.1327]], "relaxed_in": "r²SCAN", "starting_structure": "a guess, made by putting other elements into another crystal's structure, and relaxing or resizing it with learned potentials"}, "ground_state": {"method": "r²SCAN", "program": "dft", "energy_above_hull_meV_per_atom": 0, "magnetic_order": "none"}, "notes_on_the_results": {"notes": ["By Löwdin's projections in the DFT code, Ir's d orbitals hold 8.08 electrons, and dxy + dx²−y² − (dxz + dyz)/2 − dz² is −0.15, with z along the axis of Vzz. These counts move charge from anions to cations, so they compare only between sites with like neighbours, and to about 0.03 electron. A positive imbalance makes Vzz more positive, but uneven p orbitals, which aren't counted, often outweigh it.", "The gradient at Ir is less sure than the known error says.", "At La, Y, Si1 and Si2, a coarser mesh of k-points may change the gradient by up to a quarter, or by 0.04 × 10²¹ V/m² where it is small."]}, "run_times": {"this_property": ["r²SCAN single point with electric field gradients (10 atoms, 2,312 k-points): 47 s on 4 vCPUs (Intel Xeon).", "r²SCAN single point with electric field gradients on a coarser k-mesh as a check (10 atoms, 1,152 k-points): 2.0 min on 4 vCPUs (Intel Xeon).", "r²SCAN single point (10 atoms, 576 k-points): 23 s on 4 vCPUs (AMD EPYC).", "Together these used 13 vCPU-minutes."]}}